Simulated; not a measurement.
{"formula": "TlYCo2Cl8", "space_group": "R-3", "property": "relaxed structure and formation energy", "method": {"name": "r²SCAN+U+rVV10 (U = 2.3 eV on Co)", "program": "our DFT code", "known_error": "On oxides and halides with a U in our tests, it missed measured formation enthalpies by 0.03 eV per atom and volumes by 2% on average. Its competing phases and elements may have used any of our builds. Put on one zero, their energies agreed within 0.13 meV per atom in nine of ten, but about one magnetic run in fifty ended in another state."}, "notes": ["A learned potential took the relaxation's first steps, and DFT finished it. No distortion of lower symmetry was looked for, except any that an order of spins or orbitals brings, so the crystal may be unstable against one.", "The values with spin–orbit coupling rest on a further run, with no atom moved and the spins started along c. All the others leave it out. In our tests on six compounds, our DFT code and VASP differed by 0.01 eV per atom on average in the coupling's effect on the formation energy.", "The hull is built from a list of measured and predicted phases of these elements, in the same method. Most of those were relaxed by a learned potential and then loosely by DFT, which in a few left the potential's cell as it was.", "The energies of the metals with a U, and of O₂, F₂ and Cl₂, each have a shift that is fitted to measured formation enthalpies.", "A label such as Cl1 counts that element's sites, in the structure's order.", "Our list of phases has no other structure of this formula, so none was compared.", "In our tests on five chlorides and bromides, the gap in r²SCAN with a U was up to 1.5 eV too narrow.", "r²SCAN+U+rVV10 can choose the wrong magnetic order, or give one to a crystal that really has none."], "caution": "Some of these results are doubtful; see the notes after them.", "values": {"formation_energy_eV_per_atom": -1.537, "energy_above_hull_meV_per_atom": 78, "band_gap_eV": 3.22, "gap_is_direct": true, "least_direct_gap_eV": 3.22, "density_g_per_cm3": 3.71, "volume_Å3_per_atom": 25.88, "magnetic_order": "antiferromagnetic", "kind_of_order_is_decided_in_this_method": false, "net_moment_μB_per_formula_unit": 0.0, "formation_energy_with_spin_orbit_eV_per_atom": -1.52, "band_gap_with_spin_orbit_eV": 3.21, "dimensions_of_bonding": 3, "is_polar": false, "nearest_neighbours_Å": {"Co–Cl": 2.2, "Y–Cl": 2.64, "Tl–Cl": 3.58}, "neighbours": {"Tl": "12 Cl (6 at 3.58 and 6 at 3.64 Å) [TlCl₁₂ cuboctahedron]", "Y": "6 Cl at 2.64 Å [YCl₆ octahedron]", "Co": "4 Cl (1 at 2.20 and 3 at 2.30 Å) [CoCl₄ tetrahedron]", "Cl1": "1 Co at 2.20 Å and 3 Tl at 3.64 Å", "Cl2": "1 Co at 2.30 Å, 1 Y at 2.64 Å and 1 Tl at 3.58 Å"}, "lowest_mixture_of_other_formulas": [{"formula": "CoCl2", "space_group": "R-3m", "share_of_atoms": 0.5, "formation_energy_eV_per_atom": -1.06, "structure_is_from": "the Materials Project"}, {"formula": "TlY2Cl7", "space_group": "P2_1/c", "share_of_atoms": 0.278, "formation_energy_eV_per_atom": -2.355, "structure_is_by_analogy": true}, {"formula": "Tl2YCl5", "space_group": "Pnma", "share_of_atoms": 0.222, "formation_energy_eV_per_atom": -1.942, "structure_is_from": "Alexandria"}], "energy_above_that_mixture_meV_per_atom": 78}, "structure": {"cell": {"a": 6.307, "c": 27.042}, "sites": [["Tl", "3a", 0, 0, 0], ["Y", "3b", 0, 0, 0.5], ["Co", "6c", 0, 0, 0.2522], ["Cl", "6c", 0, 0, 0.3336], ["Cl", "18f", 0.0013, 0.3179, 0.1099]], "relaxed_in": "r²SCAN+U+rVV10 (U = 2.3 eV on Co)", "before_relaxation": {"source": "a calculated one from the Alexandria database", "space_group": "R-3", "cell": {"a": 6.439, "c": 28.734}, "sites": [["Tl", "3a", 0, 0, 0], ["Y", "3b", 0, 0, 0.5], ["Co", "6c", 0, 0, 0.2473], ["Cl", "6c", 0, 0, 0.3234], ["Cl", "18f", 0.0007, 0.3309, 0.1118]]}}, "notes_on_the_results": {"notes": ["The lowest orders that were compared lie within 1 meV per magnetic atom of each other, so in this method the crystal would order only below about 10 K, if at all, unless other pairs of spins couple more strongly.", "Through its 12 Cl, Tl shares edges with 6 Tl and 6 Co, and corners with 6 Y. Through its 6 Cl, Y shares corners with 6 Tl and 6 Co. Through its 4 Cl, Co shares edges with 3 Tl, and corners with 3 Y.", "The formation energy is relative to hcp Tl, hcp Y (ferromagnetic in r²SCAN+rVV10, unlike the real metal; the moments lower that metal by about 40 meV per Y atom), Co's fitted energy and Cl₂'s fitted energy.", "The magnetic order is undecided, since the lowest states are too close to rank with confidence.", "The gap depends on the order: in r²SCAN+U+rVV10 and on the same k-points, another state, with a net moment of 6.0 μB per formula unit, has a gap that is 0.17 eV narrower.", "Occupations of the d shells' natural orbitals, out of 1 for each spin, with U = 2.3 eV on Co: Co, majority 1.00 × 4, 0.99 and minority 0.99 × 2, 0.13, 0.10 × 2.", "The electrons with a U may settle in several states, and this is the lowest that a search found in this cell.", "The band gap is direct, at a point near k = (0.67, −0.36, 0.43). The conduction bands are as low at the zone-boundary point k = (0.5, 0, 0.5), to within 0.01 eV. Here k is in the reciprocal axes of the conventional cell."]}, "run_times": {"relaxation_and_ground_state": ["The learned potential PET-OMat, first guess at the structure, which DFT may not use (12 atoms): 9 s on 4 vCPUs (AMD EPYC).", "Our DFT code, r²SCAN+U+rVV10 single point, 7 runs (12 atoms, spin-polarised): from 13 s (25 k-points, light settings) to 22 s (32 k-points) on 4 vCPUs (Intel Xeon), summing to 2.0 min.", "Our DFT code, r²SCAN+U+rVV10 single point, 6 runs (24 atoms, 16 k-points, spin-polarised, light settings): 13 to 40 s each on 16 vCPUs (Intel Xeon), summing to 2.2 min.", "Our DFT code, r²SCAN+U+rVV10 search for the lowest filling of the orbitals, 2 runs (12 atoms, 16 k-points, spin-polarised, light settings): 35 s to 4.2 min each on 4 vCPUs (Intel Xeon).", "Our DFT code, r²SCAN+U+rVV10 relaxation, 3 runs (12 atoms, spin-polarised): from 21 s (32 k-points, 7 steps) to 34 s (196 k-points, 2 steps) on 16 vCPUs (Intel Xeon), summing to 78 s.", "Our DFT code, r²SCAN+U+rVV10 single point (12 atoms, 32 k-points, light settings): 17 s on 4 vCPUs (Intel Xeon).", "Our DFT code, r²SCAN+U+rVV10 single point with band energies, 2 runs (12 atoms, 196 k-points, spin-polarised): 38 s (bands at 38 k-points) and 57 s (bands at 52 k-points) on 16 vCPUs (Intel Xeon).", "Our DFT code, r²SCAN+U+rVV10 single point with band energies (12 atoms, 25 k-points, bands at 10 k-points, spin-polarised): 29 s on 4 vCPUs (Intel Xeon).", "Our DFT code, r²SCAN+U+rVV10+SOC single point with band energies (12 atoms, 25 k-points, bands at 10 k-points): 34 s on 16 vCPUs (Intel Xeon).", "Together these used 2.0 vCPU-hours."]}}